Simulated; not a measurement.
{"formula": "Cu3Mn2O8", "space_group": "P-1", "property": "Bader charges", "method": {"name": "r²SCAN+U (U = 3 eV on Cu and 1.7 eV on Mn), with Bader's analysis of the density", "program": "our DFT code", "known_error": "In our tests on over 100 crystals, our DFT code's and VASP's mean charges of an element differed by 0.01 e in the median, and by about 0.3 e at most, in perchlorates, where our DFT code's match a calculation with all the electrons."}, "notes": ["Sites are numbered by element in the order of the structure's list, and are given only where an element's atoms differ by 0.05 e or more.", "A Bader charge is not an oxidation state: in a salt it's usually smaller, and in an alloy it also counts how the atoms share the space.", "Our own script averages the atoms' charges, and gives any maximum of the density on a bond between two like atoms of a non-metal or metalloid to those atoms.", "The remaining notes are on the crystal's structure and ground state.", "In our tests on ten oxides and oxychlorides of divalent Cu, the gap in r²SCAN with a U missed measured ones by 0.4 eV on average, and was from 1.0 too narrow to 0.4 too wide.", "r²SCAN+U can choose the wrong magnetic order, or give one to a crystal that really has none.", "Where Cu is beyond divalent, the gap and the moments can be false: r²SCAN with a U gave both to LaCuO₃, whose films are paramagnetic metals (Wang et al., arXiv:2504.07369, 2025)."], "caution": "The crystal's structure or ground state is in some doubt; see the notes after the results.", "structure": {"cell": {"a": 5.05, "b": 5.372, "c": 6.406, "alpha": 69.58, "beta": 87.25, "gamma": 68.3}, "sites": [["Cu", "1a", 0, 0, 0], ["Cu", "2i", 0.2715, 0.2108, 0.3183], ["Mn", "2i", 0.3636, 0.3495, 0.7792], ["O", "2i", 0.1384, 0.6769, 0.6453], ["O", "2i", 0.2252, 0.2076, 0.0231], ["O", "2i", 0.3148, 0.6399, 0.1707], ["O", "2i", 0.3763, 0.1379, 0.6258]], "relaxed_in": "r²SCAN+U (U = 3 eV on Cu and 1.7 eV on Mn)", "starting_structure": "a calculated one from the Open Quantum Materials Database"}, "values": {"mean_charges_e": {"Cu": 1.27, "Mn": 2.0, "O": -0.98}, "charges_of_unlike_sites_e": {"Cu1": 1.23, "Cu2": 1.29, "O1": -0.87, "O2": -1.04, "O3": -0.98, "O4": -1.01}, "mean_basin_volumes_Å3": {"Cu": 10.3, "Mn": 7.4, "O": 13.1}}, "ground_state": {"method": "r²SCAN+U", "program": "our DFT code", "energy_above_hull_meV_per_atom": 190, "magnetic_order": "antiferromagnetic"}, "notes_on_the_results": {"notes": ["The remaining notes are on the crystal's structure and ground state.", "In rougher runs, whose k-points may differ, another magnetic order lies only 3.4 meV per Cu or Mn atom above the one that is given, and has a gap in r²SCAN+U that is about 0.3 eV narrower."]}, "run_times": {"this_property": ["Our DFT code, r²SCAN+U single point with Bader charges (26 atoms, 160 k-points, spin-polarised): 76 s on 16 vCPUs (AMD EPYC)."]}}